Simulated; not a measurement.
{"formula": "Pt5InAs", "space_group": "P4/mmm", "property": "Seebeck coefficient against doping and temperature", "of": {"carriers": "holes"}, "method": {"name": "Boltzmann equation at a constant relaxation time, on r²SCAN's bands with spin–orbit coupling", "program": "The DFT code and BoltzTraP2 26.3.1", "known_error": "In our tests on six undoped semimetals at 300 K, it had the wrong sign in four, and missed the measured coefficients by 9 to 177 μV/K. In later tests with the DFT code on ScAs and WSi₂, whose bands overlap by over 1 eV, it had the right signs, and missed their small coefficients by up to 7 μV/K. Our only test on a doped crystal whose bands overlap by over 0.1 eV in r²SCAN was Cu₃SbSe₄, which is really a semiconductor, and there it missed measured coefficients by up to 340 μV/K."}, "notes": ["Each mass is that of one parabolic band with as many holes and the same conductivity or Seebeck coefficient. Those are of the holes alone, and count the undoped crystal's own among them.", "The values without an axis are for grains of all orientations side by side.", "While one sign of carrier conducts, the coefficient depends on how the relaxation time changes with energy, and not on its length. The second set of values has scattering in proportion to the density of states, which in doped crystals missed measurements by more, nearly always falling short, and sometimes had the wrong sign. Among undoped semimetals it had the measured sign in CoSi, NbP, NbAs, TaAs and ScAs, but on r²SCAN's bands not in Fe₂VAl.", "Doping only moves the Fermi level in the static crystal's bands, which is crude at 10²¹ per cm³. Phonon drag and polarons are left out, and whether the crystal can be so doped or so heated isn't calculated."], "caution": "Some of these results are doubtful; see the notes after them.", "structure": {"cell": {"a": 4.021, "c": 7.105}, "sites": [["Pt", "1a", 0, 0, 0], ["Pt", "4i", 0, 0.5, 0.2858], ["In", "1c", 0.5, 0.5, 0], ["As", "1b", 0, 0, 0.5]], "relaxed_in": "r²SCAN", "starting_structure": "a calculated one from the Materials Project"}, "values": {"net_doping_per_cm3": [1e+18, 1e+19, 1e+20, 1e+21], "seebeck_coefficient_microvolt_per_K": {"300 K": [-3, -3, -2, 5], "600 K": [-5, -5, -4, 6], "900 K": [-9, -9, -7, 5]}, "seebeck_coefficient_with_scattering_by_density_of_states_microvolt_per_K": {"300 K": [11, 11, 7, -12], "600 K": [11, 11, 8, -13], "900 K": [10, 10, 8, -10]}, "seebeck_coefficient_by_axis_microvolt_per_K": {"a": {"300 K": [-2, -2, 0, 9], "600 K": [-2, -2, 0, 14], "900 K": [-3, -3, -1, 15]}, "c": {"300 K": [-4, -4, -4, -3], "600 K": [-9, -9, -9, -6], "900 K": [-16, -16, -15, -10]}}, "conductivity_over_relaxation_time_1e18_per_ohm_m_s": {"300 K": [170, 170, 170, 170], "600 K": [170, 170, 170, 170], "900 K": [180, 180, 180, 180]}, "conductivity_over_relaxation_time_by_axis_1e18_per_ohm_m_s": {"a": {"300 K": [140, 140, 140, 150], "600 K": [150, 150, 150, 160], "900 K": [160, 160, 160, 160]}, "c": {"300 K": [220, 220, 220, 210], "600 K": [220, 220, 220, 210], "900 K": [230, 230, 220, 210]}}, "undoped_seebeck_coefficient_microvolt_per_K": {"300 K": -3, "600 K": -5, "900 K": -9}, "undoped_seebeck_coefficient_with_scattering_by_density_of_states_microvolt_per_K": {"300 K": 11, "600 K": 11, "900 K": 10}, "undoped_seebeck_coefficient_by_axis_microvolt_per_K": {"a": {"300 K": -2, "600 K": -2, "900 K": -3}, "c": {"300 K": -4, "600 K": -9, "900 K": -16}}, "undoped_conductivity_over_relaxation_time_1e18_per_ohm_m_s": {"300 K": 170, "600 K": 170, "900 K": 180}, "undoped_conductivity_over_relaxation_time_by_axis_1e18_per_ohm_m_s": {"a": {"300 K": 140, "600 K": 150, "900 K": 160}, "c": {"300 K": 220, "600 K": 220, "900 K": 230}}, "undoped_carriers_of_each_sign_per_cm3": {"300 K": 1.2e+21, "600 K": 1.3e+21, "900 K": 1.4e+21}, "fermi_level_below_the_valence_band_top_eV": {"300 K": [0.51, 0.51, 0.52, 0.64], "600 K": [0.52, 0.52, 0.53, 0.64], "900 K": [0.52, 0.52, 0.53, 0.63]}, "conductivity_mass_in_electron_masses": {"300 K": [0.32, 0.32, 0.33, 0.39], "600 K": [0.34, 0.34, 0.34, 0.39], "900 K": [0.35, 0.36, 0.36, 0.41]}, "seebeck_mass_in_electron_masses": {"300 K": [0.31, 0.31, 0.33, 0.6], "600 K": [0.39, 0.39, 0.4, 0.56], "900 K": [0.46, 0.46, 0.46, 0.56]}, "highest_power_factor_over_relaxation_time_1e10_W_per_m_K2_s": {"300 K": 0.36, "600 K": 0.7, "900 K": 0.41}, "doping_at_that_power_factor_per_cm3": {"300 K": 1e+21, "600 K": 1e+21, "900 K": 1e+21}, "seebeck_coefficient_at_that_power_factor_microvolt_per_K": {"300 K": 5, "600 K": 6, "900 K": 5}, "overlap_of_these_bands_eV": 1.1}, "ground_state": {"method": "r²SCAN", "program": "dft", "energy_above_hull_meV_per_atom": 0, "magnetic_order": "none"}, "notes_on_the_results": {"notes": ["The undoped crystal's own electrons and holes change the coefficient by 10 μV/K or more up to 10²⁰ per cm³ at 300 K, up to 10²¹ at 600 K and up to 10²¹ at 900 K, and the second set's often at heavier doping and lower temperature too. Those values, of which some even have their sign reversed, hang on the overlap, and on giving electrons and holes the same relaxation time. r²SCAN can close a real gap. HSE06 gives these bands no gap.", "The bands have an overlap of 1.10 eV, against an overlap of 1.19 eV without spin–orbit coupling. A narrow gap or an overlap can change much with the method, and these results with it.", "Within 0.3 eV of their top, the valence bands have maxima at a point near k = (0.04, 0.04, 0.32) (2 valleys). Here k is in the reciprocal axes of the conventional cell. Valleys with a barrier of under 15 meV between them count as one.", "BoltzTraP2 interpolated the bands from 810 k-points that symmetry leaves distinct, and misses further points in and around the overlap by about 6 meV.", "If the real crystal has a gap, even HSE06 may leave it too narrow or closed, since the structure was relaxed without one, which can move the bonds that set it.", "The undoped values hang on the overlap, and the coefficient above all on the assumption that electrons and holes have the same relaxation time. At 300, 600 and 900 K the two sets disagree even in its sign, so the bands alone don't settle it.", "The highest power factor is sought among the dopings of 10¹⁷ to 10²¹ per cm³ that give the coefficient the carriers' own sign, and leave the Fermi level within 0.5 eV of the overlap. At 300, 600 and 900 K it is still rising at one of those limits. At 300, 600 and 900 K its coefficient is under 100 μV/K in size, so the carriers' own conduction of heat would leave a poor thermoelectric."]}, "run_times": {"this_property": ["r²SCAN+SOC single point with band energies, 4 runs (7 atoms, 400 k-points): from 16 s (bands at 50 k-points) to 35 s (bands at 267 k-points) on 16 vCPUs (AMD EPYC), summing to 1.9 min.", "BoltzTraP2, band interpolation and Boltzmann transport (7 atoms, 12 bands, 810 irreducible k-points): 36 s on 4 vCPUs (AMD EPYC).", "BoltzTraP2, band interpolation and search for valleys (7 atoms, 12 bands, 810 irreducible k-points): 29 s on 4 vCPUs (AMD EPYC).", "Together these used 34 vCPU-minutes."]}}